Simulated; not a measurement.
{"formula": "Y6CrGe2S14", "space_group": "P1", "property": "electric field gradients and quadrupole couplings", "method": {"name": "r²SCAN", "program": "dft", "known_error": "In our tests on 74 crystals, none a known magnet or with a U, 83 quadrupole couplings lay typically 10% from the measured ones, but small ones can be far off, and in four salts with nearly degenerate d orbitals Fe's Mössbauer splittings were mostly 1.6 to 3 times too large."}, "notes": ["The gradients are for atoms at rest. Vzz is the tensor's principal value of largest size. A coupling is the size of eQVzz/h, for the isotope's tabulated quadrupole moment Q (Stone, IAEA, INDC(NDS)-0833, 2021). A site's number counts its element's sites in the structure's order.", "The gradients are those of the magnetic state, whose order, uneven filling of the orbitals or slight distortion can give a site a gradient or an asymmetry that the structure's symmetry forbids. Where it makes a site's atoms differ, the largest is given. An NQR line leaves out the hyperfine field of that order, which would split it.", "The remaining notes are on the crystal's structure and ground state.", "r²SCAN can choose the wrong magnetic order, or give one to a crystal that really has none."], "caution": "Some of these results are doubtful; see the notes after them.", "structure": {"cell": {"a": 5.897, "b": 9.684, "c": 9.783, "alpha": 60.57, "beta": 89.49, "gamma": 89.98}, "sites": [["Y", "1a", 0, 0, 0], ["Y", "1a", 0.0007, 0.5028, 0.9211], ["Y", "1a", 0.492, 0.6438, 0.1419], ["Y", "1a", 0.4914, 0.7239, 0.5634], ["Y", "1a", 0.4941, 0.2177, 0.64], ["Y", "1a", 0.9953, 0.0859, 0.414], ["Cr", "1a", 0.8036, 0.865, 0.7743], ["Ge", "1a", 0.4229, 0.1938, 0.1124], ["Ge", "1a", 0.9138, 0.5305, 0.4463], ["S", "1a", 0.0387, 0.1076, 0.6816], ["S", "1a", 0.0411, 0.7663, 0.6316], ["S", "1a", 0.0559, 0.7067, 0.0396], ["S", "1a", 0.2629, 0.9568, 0.2553], ["S", "1a", 0.2636, 0.3434, 0.1999], ["S", "1a", 0.2673, 0.2852, 0.8769], ["S", "1a", 0.2864, 0.5266, 0.4508], ["S", "1a", 0.5565, 0.0167, 0.52], ["S", "1a", 0.5723, 0.9601, 0.923], ["S", "1a", 0.5731, 0.6222, 0.8788], ["S", "1a", 0.7563, 0.3838, 0.3554], ["S", "1a", 0.756, 0.7674, 0.3046], ["S", "1a", 0.7545, 0.4383, 0.6818], ["S", "1a", 0.7948, 0.1974, 0.1097]], "relaxed_in": "r²SCAN", "starting_structure": "a calculated one from the Materials Project"}, "values": {"sites": {"Y1": {"Vzz_1e21_V_per_m2": -6.64, "asymmetry": 0.46}, "Y2": {"Vzz_1e21_V_per_m2": -6.78, "asymmetry": 0.54}, "Y3": {"Vzz_1e21_V_per_m2": -5.68, "asymmetry": 0.37}, "Y4": {"Vzz_1e21_V_per_m2": -5.9, "asymmetry": 0.5}, "Y5": {"Vzz_1e21_V_per_m2": -5.01, "asymmetry": 0.98}, "Y6": {"Vzz_1e21_V_per_m2": -6.11, "asymmetry": 0.38}, "Cr": {"Vzz_1e21_V_per_m2": -6.12, "asymmetry": 0.16, "isotope": "53Cr", "quadrupole_coupling_size_MHz": 22.2, "highest_NQR_line_MHz": 11.2}, "Ge1": {"Vzz_1e21_V_per_m2": -1.7, "asymmetry": 0.57, "isotope": "73Ge", "quadrupole_coupling_size_MHz": 8.04, "highest_NQR_line_MHz": 1.3}, "Ge2": {"Vzz_1e21_V_per_m2": -1.33, "asymmetry": 0.24, "isotope": "73Ge", "quadrupole_coupling_size_MHz": 6.28, "highest_NQR_line_MHz": 1.04}, "S1": {"Vzz_1e21_V_per_m2": 4.04, "asymmetry": 0.84, "Vzz_axis": "at 18° to its shortest bond (to Cr)", "isotope": "33S", "quadrupole_coupling_size_MHz": 6.77, "highest_NQR_line_MHz": 3.76}, "S2": {"Vzz_1e21_V_per_m2": 4.15, "asymmetry": 0.97, "Vzz_axis": "at 20° to its shortest bond (to Cr)", "isotope": "33S", "quadrupole_coupling_size_MHz": 6.97, "highest_NQR_line_MHz": 3.99}, "S3": {"Vzz_1e21_V_per_m2": -2.96, "asymmetry": 0.96, "Vzz_axis": "at 79° to its shortest bond (to Y)", "isotope": "33S", "quadrupole_coupling_size_MHz": 4.97, "highest_NQR_line_MHz": 2.84}, "S4": {"Vzz_1e21_V_per_m2": 13.3, "asymmetry": 0.09, "Vzz_axis": "towards a neighbouring Ge", "isotope": "33S", "quadrupole_coupling_size_MHz": 22.2, "highest_NQR_line_MHz": 11.1}, "S5": {"Vzz_1e21_V_per_m2": 13.1, "asymmetry": 0.13, "Vzz_axis": "towards a neighbouring Ge", "isotope": "33S", "quadrupole_coupling_size_MHz": 22.0, "highest_NQR_line_MHz": 11.0}, "S6": {"Vzz_1e21_V_per_m2": 12.9, "asymmetry": 0.14, "Vzz_axis": "towards a neighbouring Ge", "isotope": "33S", "quadrupole_coupling_size_MHz": 21.6, "highest_NQR_line_MHz": 10.8}, "S7": {"Vzz_1e21_V_per_m2": 13.7, "asymmetry": 0.05, "Vzz_axis": "along a (towards a neighbouring Ge)", "isotope": "33S", "quadrupole_coupling_size_MHz": 22.9, "highest_NQR_line_MHz": 11.5}, "S8": {"Vzz_1e21_V_per_m2": -2.26, "asymmetry": 0.9, "Vzz_axis": "at 65° to its shortest bond (to Cr)", "isotope": "33S", "quadrupole_coupling_size_MHz": 3.78, "highest_NQR_line_MHz": 2.13}, "S9": {"Vzz_1e21_V_per_m2": 2.72, "asymmetry": 0.54, "Vzz_axis": "towards a neighbouring Cr", "isotope": "33S", "quadrupole_coupling_size_MHz": 4.57, "highest_NQR_line_MHz": 2.39}, "S10": {"Vzz_1e21_V_per_m2": -3.07, "asymmetry": 0.87, "Vzz_axis": "at 80° to its shortest bond (to Cr)", "isotope": "33S", "quadrupole_coupling_size_MHz": 5.16, "highest_NQR_line_MHz": 2.89}, "S11": {"Vzz_1e21_V_per_m2": 13.0, "asymmetry": 0.11, "Vzz_axis": "towards a neighbouring Ge", "isotope": "33S", "quadrupole_coupling_size_MHz": 21.9, "highest_NQR_line_MHz": 11.0}, "S12": {"Vzz_1e21_V_per_m2": 13.2, "asymmetry": 0.09, "Vzz_axis": "towards a neighbouring Ge", "isotope": "33S", "quadrupole_coupling_size_MHz": 22.1, "highest_NQR_line_MHz": 11.1}, "S13": {"Vzz_1e21_V_per_m2": 12.9, "asymmetry": 0.08, "Vzz_axis": "towards a neighbouring Ge", "isotope": "33S", "quadrupole_coupling_size_MHz": 21.7, "highest_NQR_line_MHz": 10.8}, "S14": {"Vzz_1e21_V_per_m2": 14.0, "asymmetry": 0.03, "Vzz_axis": "along a (towards a neighbouring Ge)", "isotope": "33S", "quadrupole_coupling_size_MHz": 23.5, "highest_NQR_line_MHz": 11.8}}}, "ground_state": {"method": "r²SCAN", "program": "dft", "energy_above_hull_meV_per_atom": 16, "magnetic_order": "antiferromagnetic"}, "notes_on_the_results": {"notes": ["By Löwdin's projections, S14's p orbital along the axis of Vzz holds 1.31 electrons, and the two across it 1.69 each on average; S4's p orbital along the axis of Vzz holds 1.32 electrons, and the two across it 1.67 each on average; S7's p orbital along the axis of Vzz holds 1.31 electrons, and the two across it 1.70 each on average. These counts move charge from anions to cations, so they compare only between sites with like neighbours, and to about 0.03 electron. In our tests such counts followed large changes of a gradient, but not always those of about 10%.", "Where the asymmetry is near 1, Vzz's sign and axis say little.", "The remaining notes are on the crystal's structure and ground state.", "Without a U, the gap in r²SCAN of a compound with moments on an open d shell can be several times too narrow."]}, "run_times": {"this_property": ["r²SCAN single point with electric field gradients (46 atoms, 48 k-points, spin-polarised): 2.0 min on 16 vCPUs (AMD EPYC).", "r²SCAN single point (46 atoms, 48 k-points, spin-polarised): 2.6 min on 16 vCPUs (AMD EPYC).", "Together these used 74 vCPU-minutes."]}}